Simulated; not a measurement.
{"property": "charge levels of a point defect", "host": "zinc-blende GaAs", "formula": "GaAs", "space_group": "F-43m", "defect": "Mg on a site of Ga", "symbol": "Mg_Ga", "method": "The defects' values and the gaps are calculated by DFT, and not measured. The main ones are the hybrid HSE06's, with r²SCAN's beside them where those were obtained. The program is the DFT code, a plane-wave PAW code, at 420 eV, with one mean-value k-point in each supercell. In every functional the cell is held at r²SCAN's lattice, and the host's sites and the distances between them are r²SCAN's. At each charge r²SCAN relaxed many starts in the small cell (sites, bonds made or broken, spins and random moves), and the best of those in the main cell. HSE06 then relaxed the best few at the charges that might be stable, with further starts where a carrier might settle on one atom. In the main cell the lowest states' energies add r²SCAN's change from that k-point to a 2×2×2 mesh. Charged cells have Kumagai and Oba's correction (Phys. Rev. B 89, 195205), by our own code, with the static permittivity. Band edges are the perfect crystal's in the same functional, a hybrid's from a coarse mesh plus r²SCAN's change to a fine one, and they aren't shifted to the measured gap. As a check of the size, r²SCAN's lowest structures were relaxed again in the large cell. There is no spin–orbit coupling, dispersion term or vibrational energy. Each run's spin is collinear and fixed. Open shells with no net spin were tried only on dangling bonds in a covalent crystal, or where some moments had turned over by themselves. Holes on separate anions were mostly tried only with parallel spins, so their net spin is undecided.", "known_error": "Against 60 measured levels of pairs, most of them in Si and none a deep one in an oxide, this method's HSE06 missed by 0.09 eV on average and by at most 0.42, so close levels or spins may be in the wrong order, and 14 of the 60 came out metastable or at or beyond a band's edge. Against 18 measured binding energies HSE06 missed by 0.21 eV on average and by at most 0.74, nearly always binding too strongly. Other functionals' values weren't checked against measurements. Levels in wide-gap oxides and nitrides are probably less sure, since they move with the share of exact exchange. The large cell moved about 95% of r²SCAN's levels and bindings by 0.09 eV or less, though it tends to move a layered host's further. Searching 61 defects again, with three times the random moves, found a lower state in HSE06 for 5 of them, by 0.2 to 0.5 eV, and at 7 of 183 stable charges.", "definitions": "Each charge has the lowest sites, shape and spin that were found for it, so a level may join states on unlike sites. Levels are thermodynamic. Stable charges, structures and unlabelled values are HSE06's. A level at or just beyond an edge is of a localised state, and may lie inside the real gap, above all where HSE06's is too narrow. Another functional's values are for the same charges, from its own valence band, and may lie outside its own gap. They're left out where no such state was obtained in it, or its lowest isn't counted. A state isn't counted if a carrier has over 30% of its weight spread on the far half of the atoms, so shallow, hydrogen-like levels are missing, and such a donor or acceptor shows as charged across the gap. Nor is one in which the host breaks down at an extreme charge, by joining its anions with more holes than the parts bring or by further atoms leaving their sites, though most that have a milder charge's shape do count, as do most pairs with v_O at +2. Such states weren't searched in full. A state's energy is its cell's less the perfect cell's, with its electrons exchanged at the valence band's top and no reservoir for its atoms. Its nearest atoms are in Å from its middle. An atom's moment is the spin in its share of the cell, which can be a neighbour's dangling bond's. A small v is a vacancy.", "notes_with_values_in_HSE06_unless_they_name_another_method": [], "band_gap_eV": {"HSE06": 1.35, "r2SCAN": 0.96}, "stable_charges_in_HSE06": [-1], "charge_transition_levels": [], "states": [{"method": "HSE06, with r²SCAN's change to the finer mesh in its energy", "charge": -1, "stable_for_fermi_levels_eV": [0.0, 1.35], "net_spin_μB": 0, "structure": "One Mg lies on a 4-fold site of Ga, with 4 As at 2.54 Å.", "energy_eV": {"HSE06": 1860.186}, "of_which_Kumagai_Oba_correction_eV": 0.1, "nearest_atoms": ["Mg 0.00 0.00 0.00", "As -1.46 1.46 -1.46", "As 1.46 -1.46 -1.47", "As -1.47 -1.46 1.46", "As 1.46 1.47 1.46"]}], "search": {"charges_tried": [-3, -2, -1, 0, 1], "r2SCAN_relaxations_in_the_small_cell": 135, "r2SCAN_relaxations_in_the_main_cell": 5, "HSE06_relaxations": 1}, "host_crystal": {"lattice": "relaxed in r²SCAN", "primitive_cell_Å": ["2.8335 -2.8335 0.0000", "-2.8335 0.0000 -2.8333", "2.8335 2.8335 0.0000"], "atoms_Å": ["Ga 0.0000 0.0000 0.0000", "As 1.4167 -1.4167 -1.4167"], "static_permittivity_in_r2SCAN_xx_yy_zz": [13.6, 13.6, 13.6], "supercells": {"small": {"atoms": 64, "nearest_image_Å": 11.3}, "main": {"atoms": 216, "nearest_image_Å": 17.0, "matrix": [[3, 6, 3], [3, 0, 3], [3, 0, -3]], "k_point": [0.23, -0.23, -0.25]}, "large": {"atoms": 440, "nearest_image_Å": 23.7}}}, "run_times": ["search of many r²SCAN relaxations, four at a time, in the small cell, 5 runs (64 atoms): 341 to 1,633 s each on 16 vCPUs (AMD EPYC).", "r²SCAN relaxation, in the main cell: 72 s on 32 vCPUs (AMD EPYC).", "r²SCAN relaxation, in the main cell, 5 runs: 7 to 11 s each on one H100.", "HSE06 band edges, in the primitive cell (2 atoms): 15 s on 32 vCPUs (AMD EPYC).", "r²SCAN band edges, in the primitive cell, 2 runs (2 atoms): 6 to 25 s each on 32 vCPUs (AMD EPYC).", "HSE06 relaxation, in the main cell, 2 runs: 16 to 18 s each on one H100.", "r²SCAN single point, in the main cell on 2×2×2 k-points: 273 s on 32 vCPUs (AMD EPYC).", "r²SCAN single point, in the main cell on 2×2×2 k-points, 2 runs: 10 to 11 s each on one H100.", "r²SCAN single point, in the main cell: 6 s on one H100.", "r²SCAN relaxation, in the large cell, 2 runs: 14 to 18 s each on one H100."]}